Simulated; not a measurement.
{"reaction": "Pb(OH)2 → Pb(OH) + OH", "what": "Loss of OH from dihydroxolead as a radical, in the gas", "ligands": {"OH": "hydroxo"}, "about": "Each species is calculated as one uncharged molecule in vacuum, in its lowest form found, whatever its form in a real solid, liquid or vapour. Molecules are chosen to fill series, and some have never been made.", "series": ["Loss of OH from M(OH)2 as a radical, in the gas", "Loss of X from PbX2 as a radical, in the gas", "Loss of OH from Pb(OH)ₙ as a radical, in the gas"], "method": {"program": "The DFT code, in Gaussian basis sets, with all electrons and scalar relativity (X2C).", "structures": "Shapes, conformers and spins were searched with the learned potential OrbMol-v2. The lowest few of each spin were then relaxed in PBE0-D3(BJ), which also gave the harmonic vibrations. That used x2c-TZVPPall on C and H, and the energies' basis on other atoms.", "energies": "Single points on those structures, each with a search for lower electronic states, in x2c-TZVPPall (quadruple zeta from K on) with added diffuse functions, and with no counterpoise correction. Open shells are unrestricted, and so is a singlet where that lowers it. Each species has the spin that is lowest in ωB97M-V, which is the main method. ωB97M(2) is a double hybrid.", "CCSD(T)": "On restricted Hartree–Fock orbitals, in x2c-TZVPPall, plus MP2's change on going to x2c-QZVPPall with added diffuse functions. Hf to Hg instead have cc-pwCVTZ-PP and cc-pwCVQZ-PP, with core potentials. The valence is correlated, with any shells just under it, and the rest is frozen. It isn't extrapolated to a complete basis.", "thermal_terms": "An ideal gas at 1 bar, of rigid rotors with PBE0-D3(BJ)'s unscaled harmonic vibrations. The entropy of modes under about 100 cm⁻¹ is damped by Grimme's formula. Only one conformer counts, so entropies and free energies of floppy molecules are rough. All the methods share these terms, and the spin–orbit shift.", "charges_and_bond_orders": "Intrinsic charges and spin populations come from the DFT code's own form of intrinsic atomic orbitals, and bond orders are Wiberg–Mayer indices in similar orbitals.", "spin_orbit_coupling": "Its shift is that of self-consistent two-component PBE0, in a triple-zeta basis with spin–orbit core potentials on heavy atoms. A light degenerate radical has its first-order lowering instead, and a free F, Cl or Br atom has its hydride's shift plus that lowering (an atom's from the DFT code's built-in PBE atom)."}, "check_against_measurements": "This reaction counts as unchecked, as the check had too few cases like it. On 36 measured main-group bond enthalpies (nearly all to H, halogens or alkyls, and none of them to Ga or In), ωB97M-V is off by a mean of 10 kJ/mol (3.1%), and passes the marks that were set beforehand.", "check_of_the_search": "Of 139 random reactions that were searched again, with 2.5 times the effort and other random starts, 0 of 263 species and 2 of 32 saddles came out over 4 kJ/mol lower. The largest fall in a barrier was 41 kJ/mol (13%). The reaction enthalpies moved by a mean of 0.1 kJ/mol (0.04%). That leaves out 1 whose repeat hadn't ended.", "products_less_reactants": {"enthalpy_at_298_K_kJ_per_mol": {"ωB97M-V": 326.5, "PBE0-D3(BJ)": 319.7, "r²SCAN-D4": 326.4, "ωB97M(2)": 334.3, "CCSD(T)": 329.8}, "agreement": "The 5 values agree on its sign. They span 15 kJ/mol, or 4% of ωB97M-V's.", "its_parts_kJ_per_mol": {"ωB97M-V electronic energy": 376.4, "spin–orbit shift": -41.1, "PBE0-D3(BJ) zero-point energy": -14.0, "heating to 298 K": 5.1}, "PBE0-D3(BJ)_entropy_at_298_K_J_per_mol_K": 144, "ωB97M-V_Gibbs_energy_at_1_bar_kJ_per_mol": {"298 K": 284, "500 K": 255, "700 K": 226}, "D3(BJ)_dispersion's_part_of_PBE0's_value_kJ_per_mol": 3.0}, "the_broken_bond_in_PBE0-D3(BJ)": {"ligand": "OH", "distances_Å": {"Pb–O": 2.091}, "bond_order": 0.83, "relaxed_force_constant_N_per_m": 248, "ligand's_intrinsic_charge_e": -0.51, "ligand's_Bader_charge_e": -0.64, "electronic_energy_to_part_the_unrelaxed_fragments_kJ_per_mol": 370, "their_relaxation_afterwards_kJ_per_mol": {"the rest": -1, "the ligand": 0}}, "ceilings_on_the_rate": {"method": "A rough ceiling, as no path was searched: the equilibrium constant, times the rate at which the two products would rejoin if every collision of hard spheres 5 Å across did so, and at most kT/h. A barrier to rejoining, a change of spin or the need to line up makes the real rate lower, perhaps by powers of ten. It's the forward rate alone, in the high-pressure limit, so a small molecule at a reactor's pressure can be far slower, and a surface far faster. The rates aren't checked against measurements, and an error of 10 kJ/mol changes one 8-fold at 300 °C. The methods share their entropies, whose error can be tenfold too, and isn't in the spread.", "200 °C": {"log10_of_the_rate_per_s": {"ωB97M-V": -18.6, "PBE0-D3(BJ)": -17.8, "r²SCAN-D4": -18.5, "ωB97M(2)": -19.4, "CCSD(T)": -18.9}, "spread_across_methods_in_powers_of_ten": 1.6, "in_ωB97M-V": {"set_by": "the products' parting", "ΔH_kJ_per_mol": 326, "log10_of_the_prefactor_of_exp(−ΔH/RT)_per_s": 17.4}}, "300 °C": {"log10_of_the_rate_per_s": {"ωB97M-V": -12.3, "PBE0-D3(BJ)": -11.7, "r²SCAN-D4": -12.3, "ωB97M(2)": -13.0, "CCSD(T)": -12.6}, "spread_across_methods_in_powers_of_ten": 1.3, "in_ωB97M-V": {"set_by": "the products' parting", "ΔH_kJ_per_mol": 325, "log10_of_the_prefactor_of_exp(−ΔH/RT)_per_s": 17.3}}, "400 °C": {"log10_of_the_rate_per_s": {"ωB97M-V": -7.9, "PBE0-D3(BJ)": -7.4, "r²SCAN-D4": -7.9, "ωB97M(2)": -8.5, "CCSD(T)": -8.2}, "spread_across_methods_in_powers_of_ten": 1.1, "in_ωB97M-V": {"set_by": "the products' parting", "ΔH_kJ_per_mol": 325, "log10_of_the_prefactor_of_exp(−ΔH/RT)_per_s": 17.2}}}, "species": [{"species": "Pb(OH)2", "name": "dihydroxolead", "formula": "H2O2Pb", "spin": "singlet", "spins_tried": ["singlet", "triplet"], "starts_relaxed": {"by the learned potential": 38, "by DFT, until clearly higher": 8}, "in_PBE0-D3(BJ)": {"bonds_to_the_centre": [{"ligand": "OH", "count": 1, "distances_Å": {"Pb–O": 2.091}, "bond_order": 0.83, "relaxed_force_constant_N_per_m": 248, "ligand's_intrinsic_charge_e": -0.51}, {"ligand": "OH", "count": 1, "distances_Å": {"Pb–O": 2.069}, "bond_order": 0.88, "relaxed_force_constant_N_per_m": 268, "ligand's_intrinsic_charge_e": -0.49}], "angles_degrees": {"O–Pb–O": [91]}, "centre's_charge_e": {"intrinsic": 1.0, "Bader": 1.24}, "dipole_moment_D": 3.48, "highest_filled_level_eV": -7.71, "orbital_gap_eV": 5.63, "zero_point_energy_kJ_per_mol": 67.2, "entropy_at_298_K_J_per_mol_K": 308, "strongest_harmonic_infrared_bands_[cm⁻¹,km/mol]": [[324, 120], [434, 68], [522, 126], [555, 94], [707, 60]], "atoms_Å": "Pb 0.000 0.000 0.000; O 0.757 -1.946 -0.110; H 0.219 -2.578 -0.591; O 1.640 0.601 1.108; H 2.242 -0.137 1.236"}}, {"species": "Pb(OH)", "name": "hydroxolead", "formula": "HOPb", "spin": "doublet", "⟨S²⟩_in_ωB97M-V": 0.753, "spins_tried": ["doublet", "quartet"], "starts_relaxed": {"by the learned potential": 18, "by DFT, until clearly higher": 6}, "in_PBE0-D3(BJ)": {"bonds_to_the_centre": [{"ligand": "OH", "count": 1, "distances_Å": {"Pb–O": 2.089}, "bond_order": 0.92, "relaxed_force_constant_N_per_m": 252, "ligand's_intrinsic_charge_e": -0.48}], "centre's_charge_e": {"intrinsic": 0.48, "Bader": 0.61}, "centre's_intrinsic_spin_population": 0.99, "dipole_moment_D": 2.17, "highest_filled_level_eV": -4.54, "orbital_gap_eV": 1.98, "zero_point_energy_kJ_per_mol": 30.7, "entropy_at_298_K_J_per_mol_K": 268, "strongest_harmonic_infrared_bands_[cm⁻¹,km/mol]": [[532, 115], [716, 53], [3893, 73]], "atoms_Å": "Pb 0.000 0.000 0.000; O -0.981 -0.056 1.844; H -1.204 -0.943 2.132"}}, {"species": "OH", "name": "hydroxyl radical", "formula": "HO", "smiles": "[OH]", "spin": "doublet", "⟨S²⟩_in_ωB97M-V": 0.753}], "run_times": ["search over shapes, conformers and spins, with the learned potential OrbMol-v2, 3 runs (2 to 5 atoms): 14 to 34 s each on 4 vCPUs (AMD EPYC, Intel Xeon).", "PBE0-D3(BJ) relaxations and vibrations, in the DFT code, 3 runs (2 to 5 atoms): 5 to 480 s each on 4 vCPUs (AMD EPYC).", "single points in four functionals, with PBE0's charges and bond orders, in the DFT code, 3 runs (2 to 5 atoms): 8 to 70 s each on 4 vCPUs (AMD EPYC).", "PBE0 single points without and with spin–orbit coupling, in the DFT code, 3 runs (2 to 5 atoms): 4 to 17 s each on 4 vCPUs (AMD EPYC).", "CCSD(T) in a triple-zeta basis, and MP2 in a quadruple-zeta one, in the DFT code, 2 runs (3 to 5 atoms): 25 to 84 s each on 8 vCPUs (AMD EPYC, Intel Xeon).", "CCSD(T) in a triple-zeta basis, and MP2 in a quadruple-zeta one, in the DFT code (2 atoms): 3 s on 4 vCPUs (AMD EPYC).", "PBE0-D3(BJ) single points of the two unrelaxed fragments, in the DFT code (3 atoms): 10 s on 4 vCPUs (AMD EPYC)."]}